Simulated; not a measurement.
{"formula": "Sr2NF", "space_group": "Fd-3m", "property": "surface energy and band edges", "of": {"face": "(1 1 1)", "terminations": ["2 F (out of NF3), with 3 Sr at 1.59 Å beneath it as cut", "NF (out of NF3), with 3 Sr at 1.59 Å beneath it as cut"]}, "method": {"name": "r²SCAN on a slab", "program": "dft"}, "notes": ["Those differ slightly, which adds to the error of any difference between the runs, and can by itself fail a check.", "The cut shares one plane's atoms unevenly between the two sides, and a face that ends in a whole plane can have very different values.", "The cut breaks 18.3 Sr–F (2.76 Å) and 6.1 Sr–N (2.57 Å) bonds per nm², for the two new faces together.", "The slab's two sides differ, so its energy and stress are their means, and any pair of numbers is in the order of the terminations.", "The slab is bare and stoichiometric. A learned potential (PET-OMat) chose its cut.", "The remaining notes are on the crystal's structure and ground state.", "The gap in r²SCAN is typically 20 to 30% too narrow, by our tests."], "caution": "Some of these results are doubtful; see the notes after them.", "values": {"mean_surface_energy_J_per_m2": null, "ionisation_energy_eV": null, "electron_affinity_eV": null}, "structure": {"origin_choice": 2, "cell": {"a": 10.644}, "sites": [["Sr", "32e", 0.2411, 0.2411, 0.2411], ["N", "16c", 0, 0, 0], ["F", "16d", 0.5, 0.5, 0.5]], "relaxed_in": "r²SCAN", "starting_structure": "a calculated one from the Open Quantum Materials Database", "slab": {"atoms": 48, "thickness_A": 18.4, "surface_cell": {"a": 7.53, "b": 7.53, "gamma": 120.0}}}, "ground_state": {"method": "r²SCAN", "program": "dft", "energy_above_hull_meV_per_atom": 0, "magnetic_order": "none"}, "notes_on_the_results": {"notes": ["As cut, the slab has an electric field inside, from a polar cut or from charge that passes between its sides, and it wasn't relaxed. Another termination of this face needn't have one. Such a field tilts a slab's levels, and makes its energy depend on its thickness. So its figures are unreliable, and none is given as a value."], "on_the_method": {"known_error": "None applies, since it gives no value."}}, "run_times": {"this_property": ["The learned potential PET-OMat, first guess at the structure, which DFT may not use (16 atoms): 10 s on 4 vCPUs (AMD EPYC).", "The learned potential PET-OMat, screening and relaxations of candidate slabs, 4 runs (at most 128 atoms): from 45 s to 2.2 min (both of those: 1 face) on 16 vCPUs, summing to 6.6 min.", "r²SCAN relaxation in a fixed cell, 6 runs (cell with vacuum): from 15 s (32 atoms, 9 k-points, 4 steps) to 3.5 min (128 atoms, 9 k-points, 4 steps) on 16 vCPUs (AMD EPYC), summing to 9.3 min.", "r²SCAN single point, 9 runs: from 12 s (16 atoms, 45 k-points) to 44 s (48 atoms, 9 k-points, cell with vacuum) on 4 vCPUs (AMD EPYC), summing to 3.3 min.", "r²SCAN single point, 15 runs: from 32 s (80 atoms, 4 k-points, cell with vacuum) to 13 min (96 atoms, 40 k-points, cell with vacuum) on 16 vCPUs (AMD EPYC), summing to 40 min.", "r²SCAN single point (192 atoms, 20 k-points, cell with vacuum): 14 min on 32 vCPUs (AMD EPYC).", "r²SCAN single point with band energies, 3 runs (9 k-points, bands at 10 k-points, cell with vacuum): from 26 s (48 atoms) to 5.7 min (128 atoms) on 16 vCPUs (AMD EPYC), summing to 11 min.", "r²SCAN single point with band energies (16 atoms, 3×3×3 k-mesh, bands at 1 k-point): 7 s on 4 vCPUs (AMD EPYC).", "HSE06 single point with band energies (16 atoms, 3×3×3 k-mesh, bands at 2 k-points): 25 s on 16 vCPUs (AMD EPYC).", "HSE06 single point (32 atoms, 4 k-points, cell with vacuum): 4.1 min on 16 vCPUs (AMD EPYC).", "HSE06 single point, 2 runs (80 atoms, 4 k-points, cell with vacuum): 94 min to 1.7 h each on 32 vCPUs (AMD EPYC).", "r²SCAN single point, 2 runs (96 atoms, cell with vacuum): 5.8 min (6 k-points) and 45 min (40 k-points) on 16 vCPUs (AMD EPYC).", "Together these used 144 vCPU-hours.", "These runs were for 7 cuts of its faces together."]}}